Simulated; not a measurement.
{"formula": "YNiC2", "space_group": "Amm2", "property": "relaxed structure and ground state", "method": {"name": "r²SCAN+D4", "program": "dft", "in_general": "The crystal is relaxed with density functional theory in a plane-wave PAW code, using r²SCAN+D4, with spin. That is r²SCAN, a meta-GGA functional, with the D4 correction for dispersion forces. DFT starts from a learned potential's guess (PET-MAD or PET-OMat) where that lies near the starting structure, and from the starting structure too where the guess goes far. A few collinear magnetic orders are tried wherever a moment survives, and the relaxation keeps the starting symmetry unless such an order lowers it. All this is at 0 K, for perfectly ordered crystals, without zero-point energy, spin–orbit coupling or a Hubbard U. D4 adds an attraction between pairs of atoms, whose strength goes by their elements, their numbers of neighbours and their estimated charges, and a term for triples. For many elements the pairs' strength can change abruptly with the number of neighbours, which put steps of up to 40 meV per atom in the energies of their measured crystals as we scaled the cells. Such steps turned up with Be, Na, Mg, K, Ca, Cr, Mn, Fe, Co, Ni, Rb, Sr, Tc, Ru, Pd, In, Sn, Cs, Ba, Eu, Re, Os, Tl and Pb, though seldom with some of them. Smaller ones, of up to about 7 meV per atom, also turned up with some of the other elements, most often Mo and W."}, "notes": ["The dispersion term of r²SCAN+D4 can change abruptly with an atom's number of neighbours. As we scaled measured crystals' cells, this put steps of up to 12 meV per atom in the energies of some with Ni. We didn't check this crystal or its elements' references for such a step. One could make its cell and energy wrong."], "structure": {"cell": {"a": 3.595, "b": 4.477, "c": 5.968}, "sites": [["Y", "2a", 0, 0, 0], ["Ni", "2b", 0.5, 0, 0.3905], ["C", "4e", 0.5, 0.1526, 0.7001]], "relaxed_in": "r²SCAN+D4", "starting_structure": "a calculated one from the Materials Project", "before_relaxation": {"space_group": "Amm2", "cell": {"a": 3.611, "b": 4.486, "c": 5.982}, "sites": [["Y", "2a", 0, 0, 0], ["Ni", "2b", 0.5, 0, 0.3897], ["C", "4e", 0.5, 0.1526, 0.6999]]}}, "values": {"volume_Å3_per_atom": 12.01, "density_g_per_cm3": 5.93, "formation_energy_eV_per_atom": -0.444, "band_gap_eV": 0.0, "magnetic_order": "none"}, "notes_on_the_results": {"notes": ["Relaxed YNiC₂: space group Amm2, 4 atoms in the primitive cell, 12.01 Å³ per atom, 5.93 g/cm³", "Neighbours: Y has 8 C (4 at 2.63 and 4 at 2.66 Å) and 6 Ni at 2.94 Å. Ni has 4 C (2 at 1.93 and 2 at 1.97 Å) and 6 Y at 2.94 Å. C has 1 C at 1.37 Å, 2 Ni at 1.93 and 1.97 Å and 4 Y (2 at 2.63 and 2 at 2.66 Å). The shortest Y–Y distance is 3.60 Å and Ni–Ni 3.60 Å.", "Formation energy: −0.444 eV per atom, from hcp Y (space group P6_3/mmc, ferromagnetic in r²SCAN+D4, unlike the real metal; the moments lower it by about 40 meV per atom), ferromagnetic fcc Ni (space group Fm-3m) and graphite (space group P6_3/mmc).", "Magnetism: no moments. No lower state came from starting with parallel spins.", "Band gap (r²SCAN+D4): none, so it is a metal. The density of states at the Fermi level, averaged over about 0.1 eV, is 0.27 per eV per atom."]}, "run_times": {"this_calculation": ["r²SCAN+D4 single point, 4 runs (4 atoms): from 5 s (640 k-points, light settings) to 10 s (640 k-points, spin-polarised, light settings) on 4 vCPUs, summing to 30 s.", "r²SCAN+D4 relaxation (4 atoms, 800 k-points, 6 steps): 14 s on 4 vCPUs (Intel Xeon).", "r²SCAN+D4 relaxation (4 atoms, 4,500 k-points, 4 steps): 14 s on 16 vCPUs (AMD EPYC).", "r²SCAN+D4 single point with band energies (4 atoms, 972 k-points, bands at 662 k-points): 13 s on 4 vCPUs (AMD EPYC).", "Together these used 7.5 vCPU-minutes."]}}